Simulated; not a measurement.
{"formula": "C5H9N2O8Y", "space_group": "C222_1", "property": "second-order optical susceptibility", "method": {"name": "r²SCAN perturbation theory to third order, for the electrons at low frequency with the ions held, on the structure from r²SCAN+rVV10", "program": "The DFT code, with our own scripts for the figures over directions", "known_error": "In our tests on 17 crystals with gaps over 1.5 eV in r²SCAN, a main entry was typically 15% from the one measured with infrared light and at worst 3 times it, in NaNO₂, and small entries were far rougher."}, "notes": ["The response has local fields but no excitons, and keeps r²SCAN's own gap, which is about 5.1 eV on its k-mesh, though a mesh can miss the band edges.", "d is half of χ⁽²⁾, in Voigt's notation with x, y and z along a, b and c. Symmetry, and Kleinman's at low frequency, gives the entries that aren't listed, and all change sign in the inverted crystal.", "A powder's d is Kurtz and Perry's root mean square over orientations, which ignores phase matching. The largest d is a size, without its sign.", "Miller's ratio is the powder's d over the cube of the mean linear susceptibility.", "The groups that contain hydrogen are held in one orientation here. In a real crystal such groups often turn or are disordered, which can average their share of the effect away.", "The remaining notes are on the crystal's structure and ground state.", "The gap in r²SCAN+rVV10 is typically 20 to 30% too narrow, by our tests."], "structure": {"cell": {"a": 6.623, "b": 18.414, "c": 8.37}, "sites": [["N", "8c", 0.1401, 0.0604, 0.3333], ["H", "4a", 0.2567, 0, 0], ["H", "4b", 0, 0.1524, 0.25], ["H", "4b", 0, 0.8132, 0.25], ["H", "8c", 0.1586, 0.0054, 0.3275], ["H", "8c", 0.1954, 0.2101, 0.0503], ["H", "8c", 0.237, 0.0911, 0.3996], ["Y", "4b", 0, 0.3568, 0.25], ["C", "4a", 0.4234, 0, 0], ["C", "4b", 0, 0.0933, 0.25], ["C", "4b", 0, 0.873, 0.25], ["C", "8c", 0.2297, 0.2565, 0.971], ["O", "8c", 0.0141, 0.4495, 0.0699], ["O", "8c", 0.1651, 0.0951, 0.7738], ["O", "8c", 0.1748, 0.3183, 0.0161], ["O", "8c", 0.1787, 0.2559, 0.3426]], "relaxed_in": "r²SCAN+rVV10", "starting_structure": "a measured one from the Crystallography Open Database"}, "values": {"powder_d_pm_per_V": 0.25, "largest_d_with_pump_and_harmonic_polarised_alike_pm_per_V": 0.34, "light_polarised_for_that_d": "at θ = 55° from z and φ = 45° from x", "d_pm_per_V": {"d14": -0.29}, "refractive_indices_for_light_polarised": {"along a": 1.574, "along b": 1.611, "along c": 1.537}, "miller_ratio_pm_per_V": 0.076}, "ground_state": {"method": "r²SCAN+rVV10", "program": "dft", "energy_above_hull_meV_per_atom": 124, "magnetic_order": "none"}, "run_times": {"this_property": ["r²SCAN DFPT Raman tensors and χ⁽²⁾ with their ground state (50 atoms, 6 k-points, 24-point k-mesh for the density and further k-points of its own for the field's response): 2.0 min on 16 vCPUs (Intel Xeon)."]}}